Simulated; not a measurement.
{"formula": "Ge2V2O7", "space_group": "C2/c", "property": "relaxed structure and formation energy", "method": {"name": "r²SCAN+U (U = 1 eV on V)", "program": "dft", "known_error": "On oxides and halides with a U in our tests, it missed measured formation enthalpies by 0.03 eV per atom and volumes by 1% on average. Its competing phases and elements may have used any of our builds. Put on one zero, their energies agreed within 0.13 meV per atom in nine of ten, but about one magnetic run in fifty ended in another state."}, "notes": ["A learned potential took the relaxation's first steps, and DFT finished it. No distortion of lower symmetry was looked for, except any that an order of spins or orbitals brings, so the crystal may be unstable against one.", "The hull is built from a list of measured and predicted phases of these elements, in the same method. Most of those were relaxed by a learned potential and then loosely by DFT, which in a few left the potential's cell as it was.", "The energies of the metals with a U, and of O₂, F₂ and Cl₂, each have a shift that is fitted to measured formation enthalpies.", "A label such as O1 counts that element's sites, in the structure's order.", "The formation energy is relative to diamond Ge, V's fitted energy and O₂'s fitted energy.", "In our tests on oxides, the gap in r²SCAN with a U missed measured ones by 0.5 eV on average, and was about as often too wide as too narrow.", "r²SCAN+U can choose the wrong magnetic order, or give one to a crystal that really has none."], "caution": "Some of these results are doubtful; see the notes after them.", "values": {"formation_energy_eV_per_atom": -2.131, "energy_above_hull_meV_per_atom": 58, "band_gap_eV": 1.96, "gap_is_direct": true, "least_direct_gap_eV": 1.96, "density_g_per_cm3": 4.26, "volume_Å3_per_atom": 12.74, "magnetic_order": "antiferromagnetic", "kind_of_order_is_decided_in_this_method": true, "net_moment_μB_per_formula_unit": 0.0, "dimensions_of_bonding": 3, "is_polar": false, "nearest_neighbours_Å": {"Ge–O": 1.72, "V–O": 1.86}, "neighbours": {"Ge": "4 O (1 at 1.72, 1 at 1.75 and 2 at 1.77 Å) [GeO₄ tetrahedron, angles 104 to 114°]", "V": "5 O at 1.86 to 2.08 Å [VO₅ trigonal bipyramid]", "O1": "2 Ge at 1.75 Å (137° apart)", "O2": "1 Ge at 1.77 Å and 2 V at 1.93 and 2.07 Å", "O3": "1 Ge at 1.72 Å and 1 V at 1.86 Å (Ge–O–V 143°)", "O4": "1 Ge at 1.77 Å and 2 V at 1.89 and 2.08 Å"}, "shortest_distances_of_other_pairs_Å": {"V–V": 3.02, "Ge–Ge": 3.26, "Ge–V": 3.33}, "lowest_mixture_of_other_formulas": [{"formula": "GeO2", "space_group": "P4_2/mnm", "share_of_atoms": 0.545, "formation_energy_eV_per_atom": -1.917, "structure_is_from": "the Materials Project"}, {"formula": "V2O3", "space_group": "C2/c", "share_of_atoms": 0.455, "formation_energy_eV_per_atom": -2.517, "structure_is_from": "the Materials Project"}], "energy_above_that_mixture_meV_per_atom": 58}, "structure": {"cell": {"a": 7.238, "b": 8.256, "c": 9.985, "beta": 110.05}, "sites": [["Ge", "8f", 0.1966, -0.0024, 0.2058], ["V", "8f", 0.0529, 0.3268, 0.9795], ["O", "4e", 0, 0.0752, 0.25], ["O", "8f", 0.099, 0.4776, 0.1354], ["O", "8f", 0.1482, 0.1833, 0.6152], ["O", "8f", 0.245, 0.1518, 0.099]], "relaxed_in": "r²SCAN+U (U = 1 eV on V)", "before_relaxation": {"source": "a calculated one from the Materials Project", "space_group": "C2/c", "cell": {"a": 7.398, "b": 8.407, "c": 10.073, "beta": 110.11}, "sites": [["Ge", "8f", 0.1935, 0.0011, 0.2057], ["V", "8f", 0.0518, 0.326, 0.9789], ["O", "4e", 0, 0.0817, 0.25], ["O", "8f", 0.104, 0.4806, 0.1345], ["O", "8f", 0.1451, 0.1777, 0.6143], ["O", "8f", 0.2455, 0.1542, 0.1003]]}}, "notes_on_the_results": {"notes": ["Through its 4 O, Ge shares corners with 1 Ge (Ge–O–Ge 137°) and 5 V. Through its 5 O, V shares edges with 2 V, and corners with 5 Ge.", "No other structure of this formula was found to lie lower.", "Occupations of the d shells' natural orbitals, out of 1 for each spin, with U = 1 eV on V: V, majority 0.98 × 2, 0.24, 0.20, 0.19 and minority 0.20, 0.18, 0.15, 0.08, 0.06.", "The electrons with a U may settle in several states, and this is the lowest that a search found in this cell.", "The band gap is direct, at the zone-boundary point k = (0.5, 0.5, −0.5). Here k is in the reciprocal axes of the conventional cell."]}, "run_times": {"relaxation_and_ground_state": ["The learned potential PET-OMat, first guess at the structure, which DFT may not use (22 atoms): 12 s on 4 vCPUs (AMD EPYC).", "r²SCAN+U single point, 6 runs (22 atoms): from 10 s (24 k-points, spin-polarised, light settings) to 40 s (144 k-points, spin-polarised) on 4 vCPUs, summing to 1.9 min.", "r²SCAN+U single point, 15 runs (spin-polarised): from 8 s (22 atoms, 45 k-points, light settings) to 67 s (44 atoms, 72 k-points) on 16 vCPUs (AMD EPYC), summing to 4.5 min.", "r²SCAN+U search for the lowest filling of the orbitals, 2 runs (22 atoms, 9 k-points, spin-polarised, light settings): 11 to 34 s each on 4 vCPUs.", "r²SCAN+U relaxation (22 atoms, 30 k-points, spin-polarised, 6 steps): 39 s on 4 vCPUs (Intel Xeon 6975P-C).", "r²SCAN+U relaxation, 3 runs (spin-polarised, 6 steps): from 31 s (22 atoms, 45 k-points) to 33 s (44 atoms, 24 k-points) on 16 vCPUs (AMD EPYC), summing to 95 s.", "r²SCAN+U single point with band energies, 3 runs (22 atoms, 144 k-points, spin-polarised): from 35 s (bands at 24 k-points) to 58 s (bands at 91 k-points) on 16 vCPUs (AMD EPYC), summing to 2.1 min.", "Together these used 2.4 vCPU-hours."]}}